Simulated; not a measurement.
{"series": "Knocking atoms off bare Mo(110), then modified (added Cl: 3 in the cell, or 3.6 per nm²), along the normal", "what_changes": "the kicked atoms", "about": "These values are gathered from the members' own records, and the series may have further members that aren't given here. A pair of members is compared in the methods that have both. The methods disagree on it if two put it in opposite orders, each by more than any stated margin, and it's otherwise too close to tell if one is within that margin. Signs are counted likewise. A percentage is null where the mean size is within the margin. Agreement between methods doesn't show that they're right.", "quantities": [{"quantity": "the least kick that takes it off, in eV", "methods_and_checks": ["Molecular dynamics in r²SCAN in VASP, on few k-points, with each threshold found to within 3%. Where surfaces are compared, each has one site, chosen for its few bonds to the host, and beside a foreign atom if any is. It needn't be the easiest site. A group's atoms all get the same velocity, and the threshold for a recoil of just one of them could be quite different. A sample was searched again in other functionals. Three thresholds in r²SCAN were checked against electron-beam damage. A threshold's largest part is the energy to free an atom, which was checked by 24 elements' cohesive energies, without zero-point or spin–orbit terms. In r²SCAN those are a mean of 0.36 eV (6%) off, and the differences between elements 0.51 eV (25%), of which 94% have the right sign. The three thresholds meet the marks that were set beforehand, but those differences miss theirs, of 20%, so a comparison between elemental solids is rough."], "members": [{"member": "Cl from atom 61, with 3 bonds to Mo", "r²SCAN": 4.59}, {"member": "MoCl from atom 59, with 12 bonds to Mo", "r²SCAN": 9.12}]}, {"quantity": "the frozen removal energy, in eV", "methods_and_checks": ["In VASP, on few k-points. The energy to take the kicked atoms far away with every atom frozen, theirs and the slab's, as single points on the r²SCAN structure. The slab and the free atoms are each neutral, and each the lowest that a few starting spins led to. The other methods start from r²SCAN's electronic states, and only rVV10 has long-range dispersion. Nothing relaxes, so it's more than a desorption energy. It can't be measured."], "members": [{"member": "Cl from atom 61, with 3 bonds to Mo", "r²SCAN": 4.47, "r²SCAN+rVV10": 4.66, "PBEsol": 4.8, "RPBE": 3.97}, {"member": "MoCl from atom 59, with 12 bonds to Mo", "r²SCAN": 8.55, "r²SCAN+rVV10": 9.11, "PBEsol": 10.12, "RPBE": 7.74}], "agreement": {"margin": 0.1, "all methods": {"on_each_member's_sign": {"agree": 2, "disagree": 0}, "on_each_pair's_order": {"agree": 1, "disagree": 0}}, "r²SCAN+rVV10 against r²SCAN": {"on_each_member's_sign": {"agree": 2, "disagree": 0}, "on_each_pair's_order": {"agree": 1, "disagree": 0}, "mean_difference": 0.375, "mean_absolute_difference_as_percent_of_the_mean_size": 5.8, "mean_absolute_difference_in_changes_between_members_as_percent_of_their_mean_size": 9.1}, "PBEsol against r²SCAN": {"on_each_member's_sign": {"agree": 2, "disagree": 0}, "on_each_pair's_order": {"agree": 1, "disagree": 0}, "mean_difference": 0.95, "mean_absolute_difference_as_percent_of_the_mean_size": 14.6, "mean_absolute_difference_in_changes_between_members_as_percent_of_their_mean_size": 30.4}, "RPBE against r²SCAN": {"on_each_member's_sign": {"agree": 2, "disagree": 0}, "on_each_pair's_order": {"agree": 1, "disagree": 0}, "mean_difference": -0.655, "mean_absolute_difference_as_percent_of_the_mean_size": 10.1, "mean_absolute_difference_in_changes_between_members_as_percent_of_their_mean_size": 7.6}}}]}